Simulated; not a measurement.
{"formula": "CuInO2", "space_group": "R-3m", "property": "core-level shift in X-ray photoemission", "of": {"line": "O 1s", "reference": "IrO₂, in space group 136"}, "method": {"name": "r²SCAN without spin–orbit coupling, with a core electron taken out of one atom in a supercell of 64 atoms, and the valence electrons relaxed (ΔSCF). Our own script subtracts the reference crystal's result", "program": "VASP 6.6.1, with our DFT code and pydefect 0.10.1 for a charged supercell's images", "known_error": "In our tests on 16 lines of oxides with a gap, 11 shifts were 0.4 to 1.5 eV above the measured ones, by 1.1 on average, and the others, which were Ti's and those of the narrow-gap Bi₂O₂Se, were up to 0.8 below them."}, "notes": ["The hole leaves the supercell charged. The screening part includes a correction of +0.43 eV for its periodic images, with the electrons' permittivity of 4.4 to 5.3 that our DFT code gives in r²SCAN.", "Counted from the valence band's top, as the known error's measurements of such crystals are too, a shift tells as much of that top as of the atom's charge. Counted from the Fermi level, as most spectra are, the line would lie higher by up to that top's real distance from the conduction band. The top is r²SCAN's, whose error differs between kinds of state, so a small shift between two crystals with unlike tops may be the functional's.", "A positive shift is a higher binding energy than the reference's. The initial-state part is from the level's depth in the ground state, and the screening part is positive where the hole is screened less well than in the reference. Satellites, vibrations and surfaces are left out.", "The level's depth is from the crystal's own cell, and the screening part from two runs of the supercell with the same settings, with the hole and without. There the hole's atom is a species of its own, and the others may have softer PAW files.", "The reference was calculated at its measured structure.", "The remaining notes are on the crystal's structure and ground state.", "r²SCAN binds monovalent Cu in oxides too weakly against divalent Cu and the metal, by about 0.1 eV for each Cu atom in our test against measurement. So it makes Cu₂O unstable against CuO and Cu, though the real one is stable.", "r²SCAN puts Cu's and Ag's filled d levels too high, so such a compound's gap is typically 0.8 to 1.5 eV too narrow, and can close."], "structure": {"cell": {"a": 3.307, "c": 17.317}, "sites": [["Cu", "3a", 0, 0, 0], ["In", "3b", 0, 0, 0.5], ["O", "6c", 0, 0, 0.1056]], "relaxed_in": "r²SCAN", "starting_structure": "a measured one from the Crystallography Open Database"}, "values": {"binding_energy_from_the_valence_band_top_eV": 530.04, "binding_energy_shift_eV": 0.04, "initial_state_part_eV": -1.19, "screening_part_eV": 1.23, "counted_from": "the valence band's top", "reference_counted_from": "the Fermi level"}, "ground_state": {"method": "r²SCAN", "program": "our DFT code", "energy_above_hull_meV_per_atom": 21, "magnetic_order": "none"}, "run_times": {"this_property": ["Our DFT code, r²SCAN DFPT permittivity and Born charges with their ground state (4 atoms, 578 k-points): 55 s on 4 vCPUs (AMD EPYC).", "pydefect, image-charge correction: 1 s on 4 vCPUs (AMD EPYC).", "Its runs, timed or not, include those on its reference."]}}